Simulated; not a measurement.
{"formula": "Ta6Mo3Ir", "space_group": "P2_1/m", "property": "electric field gradients and quadrupole couplings", "method": {"name": "r²SCAN", "program": "dft", "known_error": "These runs use's own PAW data, which differ from the ground state's."}, "notes": ["The gradients are for atoms at rest. Vzz is the tensor's principal value of largest size. A coupling is the size of eQVzz/h, for the isotope's tabulated quadrupole moment Q (Stone, IAEA, INDC(NDS)-0833, 2021). A site's number counts its element's sites in the structure's order.", "Spin–orbit coupling is left out, which can move the gradients at and beside Ta and Ir. In our tests it moved some heavy elements' by next to nothing, and Bi's in Bi₂Se₃ by over half."], "structure": {"cell": {"a": 7.891, "b": 4.569, "c": 9.655, "beta": 105.87}, "sites": [["Ta", "2e", 0.0455, 0.25, 0.3985], ["Ta", "2e", 0.2489, 0.25, 0.9959], ["Ta", "2e", 0.3503, 0.25, 0.2959], ["Ta", "2e", 0.4452, 0.25, 0.5995], ["Ta", "2e", 0.6544, 0.25, 0.1992], ["Ta", "2e", 0.8574, 0.25, 0.8041], ["Mo", "2e", 0.1532, 0.25, 0.7018], ["Mo", "2e", 0.7472, 0.25, 0.5018], ["Mo", "2e", 0.9486, 0.25, 0.0999], ["Ir", "2e", 0.5507, 0.25, 0.9009]], "relaxed_in": "r²SCAN", "starting_structure": "a calculated one from the Alexandria database"}, "values": {"sites": {"Ta1": {"Vzz_1e21_V_per_m2": -2.53, "asymmetry": 0.69, "isotope": "181Ta", "quadrupole_coupling_size_MHz": 194, "highest_NQR_line_MHz": 39.4}, "Ta2": {"Vzz_1e21_V_per_m2": 5.38, "asymmetry": 0.44, "isotope": "181Ta", "quadrupole_coupling_size_MHz": 413, "highest_NQR_line_MHz": 86.7}, "Ta3": {"Vzz_1e21_V_per_m2": -14.7, "asymmetry": 0.02, "isotope": "181Ta", "quadrupole_coupling_size_MHz": 1124, "highest_NQR_line_MHz": 241}, "Ta4": {"Vzz_1e21_V_per_m2": 3.46, "asymmetry": 0.58, "isotope": "181Ta", "quadrupole_coupling_size_MHz": 265, "highest_NQR_line_MHz": 54.8}, "Ta5": {"Vzz_1e21_V_per_m2": 4.81, "asymmetry": 0.77, "isotope": "181Ta", "quadrupole_coupling_size_MHz": 369, "highest_NQR_line_MHz": 74.1}, "Ta6": {"Vzz_1e21_V_per_m2": -3.09, "asymmetry": 0.19, "isotope": "181Ta", "quadrupole_coupling_size_MHz": 237, "highest_NQR_line_MHz": 50.6}, "Mo1": {"Vzz_1e21_V_per_m2": 5.54, "asymmetry": 0.34, "isotope": "95Mo", "quadrupole_coupling_size_MHz": 2.95, "highest_NQR_line_MHz": 0.865}, "Mo2": {"Vzz_1e21_V_per_m2": -0.41, "asymmetry": 0.17, "isotope": "95Mo", "quadrupole_coupling_size_MHz": 0.219, "highest_NQR_line_MHz": 0.065}, "Mo3": {"Vzz_1e21_V_per_m2": 4.49, "asymmetry": 0.26, "isotope": "95Mo", "quadrupole_coupling_size_MHz": 2.39, "highest_NQR_line_MHz": 0.707}, "Ir": {"Vzz_1e21_V_per_m2": -10.0, "asymmetry": 0.09, "Vzz_axis": "at 53° to its shortest bond (to Ta)", "isotope": "191Ir", "quadrupole_coupling_size_MHz": 198, "highest_NQR_line_MHz": 99.1}}}, "ground_state": {"method": "r²SCAN", "program": "dft", "energy_above_hull_meV_per_atom": 47, "magnetic_order": "none"}, "notes_on_the_results": {"notes": ["By Löwdin's projections in the DFT code, Ir's d orbitals hold 7.85 electrons, and dxy + dx²−y² − (dxz + dyz)/2 − dz² is +0.01, with z along the axis of Vzz. These counts move charge from anions to cations, so they compare only between sites with like neighbours, and to about 0.03 electron. A positive imbalance makes Vzz more positive, but uneven p orbitals, which aren't counted, often outweigh it.", "The gradient at Ir is less sure than the known error says.", "At Ta1, Ta2, Ta3, Ta4, Ta5, Ta6, Mo1, Mo2 and Mo3, a coarser mesh of k-points may change the gradient by up to a quarter, or by 0.04 × 10²¹ V/m² where it is small."]}, "run_times": {"this_property": ["r²SCAN single point with electric field gradients (20 atoms, 540 k-points): 84 s on 16 vCPUs (Intel Xeon).", "r²SCAN single point with electric field gradients on a coarser k-mesh as a check (20 atoms, 270 k-points): 3.1 min on 4 vCPUs (Intel Xeon).", "r²SCAN single point (20 atoms, 270 k-points): 43 s on 16 vCPUs (Intel Xeon).", "Together these used 46 vCPU-minutes."]}}